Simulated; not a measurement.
{"formula": "Nb6NiSn2", "space_group": "P-62m", "property": "orbital make-up of the electronic states", "method": {"name": "r²SCAN, with Löwdin's projections of the states", "program": "our DFT code", "known_error": "In our tests on 61 crystals, our DFT code and VASP agreed within 0.05 eV on a centre and 1 point on a share nine times in ten, but another choice of orbitals often changes a share by 10 to 60% of itself, and typically moves a centre by 0.1 eV, or by 0.3 for an early metal's d and 0.7 for a metal's p."}, "notes": ["Our DFT code projects the states on free atoms' orbitals, made orthogonal by Löwdin's method, and our own script averages over energy, so counts and shares are approximate.", "A shell's centre is the mean energy of the middle 80% of its filled states, over all its element's atoms, and its marks are the means around their 10% and 90% points. Its count includes its share of the bonds, so a formally empty shell has one too.", "Energies are from the Fermi level, and states are counted down to −12 eV, or −17 for Nb 4d, Sn 5s and Sn 5p. A shell may have gaps between its marks, so its centre is a mean and needn't be a level. Weight in a distant band can pull a mark far out, and the centre too.", "Densities of states are of both spins, and are converged to about 5%, except beside narrow peaks and in dips. Those at the Fermi level are averaged over about 0.1 eV, so beside a steep edge they take in its tail.", "The rest of the states lies in shells that aren't named, such as most elements' outer s, or in no orbital, as between the atoms. Most metals' empty p shells aren't projected on, so their neighbours' counts and shares take in part of that weight.", "These states are calculated without spin–orbit coupling, which would split Sn 5p."], "structure": {"cell": {"a": 7.398, "c": 3.479}, "sites": [["Nb", "3f", 0.3818, 0, 0], ["Nb", "3g", 0.7587, 0, 0.5], ["Ni", "1a", 0, 0, 0], ["Sn", "2d", "1/3", "2/3", 0.5]], "relaxed_in": "r²SCAN", "starting_structure": "a calculated one from the Alexandria database"}, "values": {"filled_shells": {"Nb 4d": {"electrons_per_atom": 4.3, "centre_eV": -2.07, "lower_mark_eV": -4.4, "upper_mark_eV": -0.5}, "Ni 3d": {"electrons_per_atom": 8.6, "centre_eV": -3.02, "lower_mark_eV": -3.8, "upper_mark_eV": -1.2}, "Sn 5s": {"electrons_per_atom": 1.2, "centre_eV": -8.39, "lower_mark_eV": -9.5, "upper_mark_eV": -5.0}, "Sn 5p": {"electrons_per_atom": 2.8, "centre_eV": -3.28, "lower_mark_eV": -5.2, "upper_mark_eV": -1.3}}, "states_at_the_fermi_level_per_eV_per_atom": 0.59, "mean_states_per_eV_per_atom_in_ranges_from_the_fermi_level": {"−1.5 to 0 eV": 0.97, "−0.3 to 0 eV": 0.59, "0 to 0.3 eV": 0.69, "0 to 1.5 eV": 0.75}, "shares_at_the_fermi_level_percent": {"Nb 4d": 81, "Ni 3d": 10, "Sn 5p": 3, "Sn 5s": 1, "the rest": 5}, "states_at_the_fermi_level_per_eV_per_atom_of_its_element": {"Nb 4d": 0.72, "Ni 3d": 0.56, "Sn 5s": 0.015, "Sn 5p": 0.086}}, "ground_state": {"method": "r²SCAN", "program": "our DFT code", "energy_above_hull_meV_per_atom": 108, "magnetic_order": "none"}, "notes_on_the_results": {"notes": ["Within 1.5 eV of the Fermi level the density of states, per eV and atom and averaged over about 0.1 eV, is highest (1.50) at −1.15 eV. It stays above half of that from −2.33 to −0.38 eV, which reaches beyond those 1.5 eV. Within 1.5 eV of the Fermi level it is lowest (0.47) at +1.30 eV."]}, "run_times": {"this_property": ["Our DFT code, r²SCAN single point with density of states (9 atoms, 360 k-points, 1,900-point k-mesh for the density of states): 2.0 min on 4 vCPUs (Intel Xeon)."]}}